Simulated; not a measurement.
{"formula": "C14H14S2", "space_group": "P2_1", "property": "electric field gradients and quadrupole couplings", "method": {"name": "r²SCAN+rVV10", "program": "dft", "known_error": "In our tests on 74 crystals, 83 quadrupole couplings of various elements lay typically 10% from the measured ones, and within 25% four times in five, though small ones can be far off."}, "notes": ["The gradients are for atoms at rest. Vzz is the tensor's principal value of largest size. A coupling is the size of eQVzz/h, for the isotope's tabulated quadrupole moment Q (Stone, IAEA, INDC(NDS)-0833, 2021). A site's number counts its element's sites in the structure's order.", "Our tests had no ²H. Where water or a CH₃, NH₃ or NH₄ group turns, a measured coupling is an average, and can be far smaller.", "The remaining notes are on the crystal's structure and ground state.", "In a crystal of molecules, the gap in r²SCAN+rVV10 was typically 35 to 45% narrower than by G₀W₀ in our tests."], "caution": "Some of these results are doubtful; see the notes after them.", "values": {"sites": {"C1": {"Vzz_1e21_V_per_m2": 2.86, "asymmetry": 0.08}, "C2": {"Vzz_1e21_V_per_m2": 2.53, "asymmetry": 0.22}, "C3": {"Vzz_1e21_V_per_m2": 2.68, "asymmetry": 0.19}, "C4": {"Vzz_1e21_V_per_m2": 2.37, "asymmetry": 0.23}, "C5": {"Vzz_1e21_V_per_m2": 0.68, "asymmetry": 0.69}, "C6": {"Vzz_1e21_V_per_m2": 2.74, "asymmetry": 0.34}, "C7": {"Vzz_1e21_V_per_m2": -2.61, "asymmetry": 0.14}, "C8": {"Vzz_1e21_V_per_m2": 2.85, "asymmetry": 0.08}, "C9": {"Vzz_1e21_V_per_m2": 2.92, "asymmetry": 0.28}, "C10": {"Vzz_1e21_V_per_m2": 2.51, "asymmetry": 0.22}, "C11": {"Vzz_1e21_V_per_m2": 2.71, "asymmetry": 0.17}, "C12": {"Vzz_1e21_V_per_m2": -2.65, "asymmetry": 0.07}, "C13": {"Vzz_1e21_V_per_m2": 0.58, "asymmetry": 0.88}, "C14": {"Vzz_1e21_V_per_m2": 2.55, "asymmetry": 0.2}, "H1": {"Vzz_1e21_V_per_m2": 2.82, "asymmetry": 0.07, "isotope": "2H", "quadrupole_coupling_size_MHz": 0.195, "highest_NQR_line_MHz": 0.15}, "H2": {"Vzz_1e21_V_per_m2": 2.78, "asymmetry": 0.03, "isotope": "2H", "quadrupole_coupling_size_MHz": 0.192, "highest_NQR_line_MHz": 0.145}, "H3": {"Vzz_1e21_V_per_m2": 2.85, "asymmetry": 0.07, "isotope": "2H", "quadrupole_coupling_size_MHz": 0.197, "highest_NQR_line_MHz": 0.151}, "H4": {"Vzz_1e21_V_per_m2": 2.82, "asymmetry": 0.07, "isotope": "2H", "quadrupole_coupling_size_MHz": 0.195, "highest_NQR_line_MHz": 0.15}, "H5": {"Vzz_1e21_V_per_m2": 2.8, "asymmetry": 0.04, "isotope": "2H", "quadrupole_coupling_size_MHz": 0.194, "highest_NQR_line_MHz": 0.147}, "H6": {"Vzz_1e21_V_per_m2": 2.88, "asymmetry": 0.07, "isotope": "2H", "quadrupole_coupling_size_MHz": 0.199, "highest_NQR_line_MHz": 0.153}, "H7": {"Vzz_1e21_V_per_m2": 2.78, "asymmetry": 0.03, "isotope": "2H", "quadrupole_coupling_size_MHz": 0.192, "highest_NQR_line_MHz": 0.145}, "H8": {"Vzz_1e21_V_per_m2": 2.87, "asymmetry": 0.07, "isotope": "2H", "quadrupole_coupling_size_MHz": 0.198, "highest_NQR_line_MHz": 0.152}, "H9": {"Vzz_1e21_V_per_m2": 2.88, "asymmetry": 0.08, "isotope": "2H", "quadrupole_coupling_size_MHz": 0.199, "highest_NQR_line_MHz": 0.153}, "H10": {"Vzz_1e21_V_per_m2": 2.86, "asymmetry": 0.06, "isotope": "2H", "quadrupole_coupling_size_MHz": 0.197, "highest_NQR_line_MHz": 0.151}, "H11": {"Vzz_1e21_V_per_m2": 2.75, "asymmetry": 0.02, "isotope": "2H", "quadrupole_coupling_size_MHz": 0.19, "highest_NQR_line_MHz": 0.144}, "H12": {"Vzz_1e21_V_per_m2": 2.78, "asymmetry": 0.03, "isotope": "2H", "quadrupole_coupling_size_MHz": 0.192, "highest_NQR_line_MHz": 0.146}, "H13": {"Vzz_1e21_V_per_m2": 2.81, "asymmetry": 0.08, "isotope": "2H", "quadrupole_coupling_size_MHz": 0.194, "highest_NQR_line_MHz": 0.149}, "H14": {"Vzz_1e21_V_per_m2": 2.84, "asymmetry": 0.03, "isotope": "2H", "quadrupole_coupling_size_MHz": 0.196, "highest_NQR_line_MHz": 0.149}, "S1": {"Vzz_1e21_V_per_m2": -25.3, "asymmetry": 0.81, "Vzz_axis": "at 90° to its shortest bond (to C)", "isotope": "33S", "quadrupole_coupling_size_MHz": 42.5, "highest_NQR_line_MHz": 23.4}, "S2": {"Vzz_1e21_V_per_m2": -25.1, "asymmetry": 0.78, "Vzz_axis": "at 90° to its shortest bond (to C)", "isotope": "33S", "quadrupole_coupling_size_MHz": 42.1, "highest_NQR_line_MHz": 23.1}}}, "structure": {"cell": {"a": 7.353, "b": 5.654, "c": 14.558, "beta": 93.32}, "sites": [["C", "2a", 0.0186, 0, 0.4156], ["C", "2a", 0.0316, 0.0735, 0.6768], ["C", "2a", 0.1368, 0.6299, 0.3662], ["C", "2a", 0.1504, 0.4461, 0.6263], ["C", "2a", 0.1359, 0.0808, 0.1777], ["C", "2a", 0.1652, 0.844, 0.4123], ["C", "2a", 0.1753, 0.2322, 0.6734], ["C", "2a", 0.167, 0.1988, 0.0132], ["C", "2a", 0.1976, 0.0324, 0.0833], ["C", "2a", 0.2205, 0.1574, 0.9248], ["C", "2a", 0.2842, 0.8214, 0.0621], ["C", "2a", 0.3095, 0.9474, 0.9056], ["C", "2a", 0.3465, 0.9104, 0.4571], ["C", "2a", 0.341, 0.778, 0.9743], ["H", "2a", 0.037, 0.1667, 0.4518], ["H", "2a", -0.0077, 0.1325, 0.1747], ["H", "2a", 0.0511, 0.907, 0.7127], ["H", "2a", 0.0978, 0.3629, 0.0278], ["H", "2a", 0.1528, 0.9265, 0.2222], ["H", "2a", 0.1953, 0.2891, 0.8714], ["H", "2a", 0.2134, 0.2269, 0.21], ["H", "2a", 0.2485, 0.5049, 0.3632], ["H", "2a", 0.262, 0.5711, 0.6234], ["H", "2a", 0.3087, 0.688, 0.1151], ["H", "2a", 0.3336, 0.9631, 0.5288], ["H", "2a", 0.4038, 0.062, 0.4219], ["H", "2a", 0.4114, 0.6147, 0.9598], ["H", "2a", 0.4438, 0.7658, 0.455], ["S", "2a", 0.3876, 0.8745, 0.7955], ["S", "2a", 0.3971, 0.1839, 0.7262]], "relaxed_in": "r²SCAN+rVV10", "starting_structure": "a measured one from the Crystallography Open Database"}, "ground_state": {"method": "r²SCAN+rVV10", "program": "dft", "energy_above_hull_meV_per_atom": 123, "magnetic_order": "none"}, "notes_on_the_results": {"notes": ["By Löwdin's projections, S1's p orbital along the axis of Vzz holds 1.83 electrons, and the two across it 1.14 each on average; S2's p orbital along the axis of Vzz holds 1.83 electrons, and the two across it 1.14 each on average. These counts move charge from anions to cations, so they compare only between sites with like neighbours, and to about 0.03 electron. In our tests such counts followed large changes of a gradient, but not always those of about 10%.", "Where the asymmetry is near 1, Vzz's sign and axis say little.", "The remaining notes are on the crystal's structure and ground state.", "Its volume ends 6% smaller than in the measured structure from which it began. The calculation leaves out thermal and zero-point expansion."]}, "run_times": {"this_property": ["r²SCAN+rVV10 single point with electric field gradients (60 atoms, 64 k-points): 13 s on 16 vCPUs (AMD EPYC).", "r²SCAN+rVV10 single point (60 atoms, 64 k-points): 35 s on 16 vCPUs (AMD EPYC).", "Together these used 13 vCPU-minutes."]}}